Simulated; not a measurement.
{"formula": "Cu3VTe4", "space_group": "P-43m", "property": "a calculation that gave no result", "of": {"calculation": "a core-hole calculation", "settings": {"element": "Cu", "functional": "hse06"}}, "method": {"name": "a core-hole calculation in HSE06, for the crystal as relaxed in r²SCAN+rVV10", "program": "dft"}, "notes": ["The remaining notes are on the crystal's structure and ground state.", "r²SCAN+rVV10 puts Cu's and Ag's filled d levels too high, so such a compound's gap is typically 0.6 to 1.1 eV too narrow, and can close."], "structure": {"cell": {"a": 5.846}, "sites": [["Cu", "3c", 0, 0.5, 0.5], ["V", "1b", 0.5, 0.5, 0.5], ["Te", "4e", 0.2467, 0.2467, 0.2467]], "relaxed_in": "r²SCAN+rVV10", "starting_structure": "a calculated one from the Materials Project"}, "ground_state": {"method": "r²SCAN+rVV10", "program": "dft", "energy_above_hull_meV_per_atom": 0, "magnetic_order": "none"}, "notes_on_the_results": {"notes": ["The DFT code gave no binding energy, since with the hole the supercell's moments or occupations changed by more than it allows for a hole."]}, "run_times": {"this_calculation": ["HSE06 single point (8 atoms, 32 k-points): 14 s on 16 vCPUs (AMD EPYC).", "r²SCAN DFPT permittivity and Born charges with their ground state (8 atoms, 256 k-points, further k-points of its own for the field's response): 20 s on 16 vCPUs (AMD EPYC).", "pydefect, image-charge correction: 2 s on 4 vCPUs (AMD EPYC).", "HSE06 ΔSCF core-level binding energy from a ground state and a spin-polarised core-hole run, with its final state rejected (32 atoms, 2×2×2 k-mesh): 2.0 h on 16 vCPUs (AMD EPYC).", "Together these used 31 vCPU-hours."]}}